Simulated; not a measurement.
{"formula": "AuAsSe", "space_group": "Cm", "property": "optical response and colour of a metal", "method": {"name": "r²SCAN+rVV10", "program": "dft", "known_error": "In our tests on 21 metals, its reflectance near 633 nm missed the measured one by 4 percentage points in the median, but by 19 to 28 in copper, TiN and AuAl₂, and in an earlier test by 38 in VN."}, "notes": ["The spectrum is that of independent particles, without local fields or spin–orbit coupling. The free electrons' damping isn't calculated, but taken as 0.1 eV. The transitions between bands are smeared by 0.1 eV, and their lifetimes, which would smooth peaks and dips, are left out.", "A reflectance is a flat surface's at normal incidence, and the colour is that of its mirror reflection in daylight. They and ε are means over polarisations. The film is free-standing and has that mean ε, and the sunlight is AM1.5G. The sphere is far smaller than the wavelength, and a value for a range is a mean over photon energy.", "r²SCAN+rVV10 puts the filled d bands of Au too high, so any transitions from them begin too low, in a true metal by some tenths of an eV. Local fields would change ε most for light polarised perpendicular to its layers.", "The lowest plasmon is taken as the first energy at which ε₁ rises through zero with an ε₂ under 2, or under 5 if that zero is sharp. The strongest peak of energy loss can lie far higher. Over 8 eV ε₁ often grazes zero, so the plasmon can be many eV wide, and another zero could have counted. Its energy hasn't been tested against measurement.", "The remaining notes are on the crystal's structure and ground state.", "The crystal lies 43 meV per atom above another structure of this formula, one from our own calculations in space group Pbca."], "values": {"unscreened_plasma_energy_of_free_electrons_eV": 2.86, "least_unscreened_plasma_energy_over_polarisations_eV": 1.7, "polarisation_of_plasmon_and_onset": "in the direction in which the crystal conducts best", "lowest_plasmon_eV": 11.74, "interband_onset_eV": 0.48, "reflectance_percent": {"450 nm": 48, "550 nm": 48, "633 nm": 49, "650 nm": 49}, "permittivity_at_633_nm": {"ε1": 4.6, "ε2": 17}, "interband_ε2": {"0.5 eV": 0.94, "0.75 eV": 12, "1 eV": 24, "1.25 eV": 25, "1.5 eV": 22, "2 eV": 17, "3 eV": 12, "5 eV": 9.9}, "colour_CIELAB": {"L*": 75, "a*": 0, "b*": 0, "C*": 1}, "sunlight_absorbed_by_an_opaque_piece_percent": 51, "daylight_through_a_10_nm_film_percent": 29, "width_of_hyperbolic_range_eV": 0.01, "absorption_of_a_small_sphere_in_water_um2_per_um3": {"400 to 700 nm": 14, "700 to 1350 nm": 3.6}, "mean_interband_ε2_from_800_to_2500_nm": 18}, "structure": {"cell": {"a": 7.822, "b": 3.781, "c": 4.56, "beta": 93.5}, "sites": [["Au", "2a", 0, 0, 0], ["As", "2a", 0.3851, 0, 0.2935], ["Se", "2a", 0.6109, 0, 0.6789]], "relaxed_in": "r²SCAN+rVV10", "starting_structure": "a calculated one from the Alexandria database"}, "ground_state": {"method": "r²SCAN+rVV10", "program": "dft", "energy_above_hull_meV_per_atom": 43, "magnetic_order": "none"}, "notes_on_the_results": {"notes": ["The free electrons' plasma energy is 2.86 eV (3.3 along b, 3.2 at 20° from c and 1.7 at 23° from a). The plasmon is given for light polarised in the direction in which the crystal conducts best. That polarisation's ε₁ first rises through zero at 0.50 eV, but with an ε₂ of 10 that is too damped to count as a plasmon. The lowest zero that is sharp, or has little loss, is the plasmon at 11.74 eV.", "Up to 8 eV, the mean ε₂ of the transitions between bands has a local peak of 25 at 1.2 eV. For light polarised in the direction in which the crystal conducts best, the ε₂ of the transitions between bands first reaches 1 at 0.48 eV. A clear window, in which it stays under 1 just above the plasmon, is looked for only where the plasmon lies under 5 eV.", "At 633 nm, by axis, ε is −1.3 + 23i along b, 0.62 + 23i at 30° from c and 14 + 6.6i at 33° from a. Depending on the polarisation, the reflectance runs from 36 to 57%, a contrast of 21 points.", "The absorption of a small sphere of it in water has no strong, clear peak between 0.5 and 5 eV, but rises to 46 μm² per μm³ by 5 eV. The sphere's plasmon needs ε₁ near −3.5 and a small ε₂.", "From 1.81 eV to 4.28 eV, ε₁ is negative for one polarisation and positive for another, and that is the widest of several such stretches. But to count as hyperbolic it has to be larger in size than ε₂ in both, and no such range is 0.05 eV wide. Within that stretch it comes nearest at 2.72 eV, where ε is −5.5 + 13i along b and 17 + 14i at 33° from a."]}, "run_times": {"this_property": ["r²SCAN+rVV10 single point with independent-particle optics (3 atoms, 960 k-points, 240-point k-mesh for the optics, 46 bands, k·p interpolation between the k-points): 48 s on 4 vCPUs (Intel Xeon)."]}}